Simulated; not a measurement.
{"property": "capture of carriers at a defect's level", "host": "α-quartz SiO₂", "formula": "SiO2", "space_group": "P3_221", "defect": "Al on a site of Si next to Ga on a site of Si", "symbol": "Al_Si–Ga_Si", "level": "(0/-1)", "series": ["Capture at the levels of Al_Si–Ga_Si in α-quartz SiO₂", "Capture at the (0/-1) level of Al_Si in α-quartz SiO₂, alone and with a neighbouring defect", "Capture at the (0/-1) level of Ga_Si in α-quartz SiO₂, alone and with a neighbouring defect"], "method": "Every value is calculated by DFT, and not measured, in our plane-wave PAW DFT code. Each is under its method's name: the screened hybrid HSE06; DD-r²SCAN, which is r²SCAN with a share of 1/ε∞ = 0.417 of unscreened exact exchange; the middle-range hybrid HISS; or plain r²SCAN, whose gap is too narrow. The cell has 144 sites, on r²SCAN's lattice, with one mean-value k-point and smooth cutoffs centred on 510 eV (HSE06 and HISS) and 540 eV (DD-r²SCAN and r²SCAN). Each charge's start came from a search of many sites, shapes and spins in r²SCAN and HSE06, on an earlier build. HSE06 relaxed those starts. To find two states that a downhill path joins, one charge's structure is then given the other charge and relaxed. Each method relaxed both states at those spins, and followed each along the line through the minima, with closed shells kept unpolarised. Lower electronic states were searched for at both minima's structures, and not at the other points. The points take a looser SCF tolerance than the default, which moved a test's energy by under 0.2 meV. Where the carrier leaves its orbital on the defect, the difference of the two curves is extended as a straight line. Levels have Kumagai and Oba's correction (Phys. Rev. B 89, 195205), and count from that method's own band edges. The ions beyond the cell are added, as a second vibration that a point charge displaces, to the relaxation energies, Huang–Rhys factors, light, barriers and cross-sections. Cross-sections follow Alkauskas, Yan and Van de Walle (Phys. Rev. B 90, 075202), on each method's anharmonic curves. All take HSE06's electron–phonon coupling with the bands within 26 meV of the edge, uncorrected for the cell's charge, and a point charge's Sommerfeld factor at HSE06's harmonic mean mass. That analysis is by our own code. There is no spin–orbit coupling, dispersion term, vibrational entropy or narrowing of the gap by vibrations.", "lab_check": {"result": "This kind missed most of the marks that were set before it was compared with measurements. Only its levels passed. The figures are HSE06's, mostly for Si, Ge and GaN, and no gate oxide or silicon nitride was checked.", "levels": "Passed in HSE06 and DD-r²SCAN, and missed in the other two. 55 of 57 were found, and missed by 0.13 eV on average (10% of the gap), and by up to 0.67. DD-r²SCAN's missed by 0.13, HISS's by 0.18 and r²SCAN's by 0.28. Differences within a host missed by 0.14 eV, which is 90% of their mean size, though those over 0.2 eV had the right sign in 93% of pairs. The only three in oxides (Ga₂O₃ and ZnO) were all about 0.4 eV too shallow (34 to 71% of their depth). HSE06's gaps of GaN and AlN are 8% too narrow, and the other hybrids' 5 to 16% too wide. Oxides' gaps may be further off.", "relaxation_energies": "Missed. 20 were too large by 0.17 eV on average (53% of the measured mean), as an offset and not a factor, and the other hybrids' were larger still. In GaN about 0.07 eV of that comes from how the measured ones are defined. Changes within a host were good to 28%, and those over 0.1 eV had the right sign in 96% of pairs. Ten phonon energies were 37% too low, largely as they leave out the ions beyond the cell.", "light": "Missed. All 16 energies were too low, by 0.45 eV on average (17%; DD-r²SCAN's missed by 12% and HISS's by 11%) and by up to 1.3 in ZnO, though changes over 0.2 eV within a host all had the right sign. Ten widths in GaN were within 11% on average, but their order was unreliable.", "cross_sections": "Missed badly. 30 of 44 got a value. The 16 that release under three times their relaxation energy were off by a median factor of 10, and by up to 10⁵. The other 14 were off by a median factor of about 6,000, and by up to 10¹⁰ or more, nearly all too low, as were all 7 at attractive centres.", "barriers": "Missed. The cross-sections' own had a value for only 11, which missed by 0.02 eV on average, or as much as their size. Of the 16 classical barriers on the curves, 8 were under 0.1 eV, and the rest were 0.12 to 2.3 eV. So a high barrier or a small cross-section here doesn't show that the real capture is slow."}, "known_error": "A random sample, of 69 levels of 25 defects, was repeated in HSE06 in a cell about twice as large, at one k-point. In gaps over 2 eV the levels moved by 0.3% of the gap on average, the relaxation energies by 1.5% of their mean and the barriers by 5% of theirs. In narrower gaps those were 1.3%, 7% and 27%, the last mostly in a few cases. Cross-sections typically moved under twofold, but at worst by over 10⁵ (in Ge). By the later, fuller set of those repeats, about one in nine distances between the minima, and one in seven Huang–Rhys factors, moved by 10% or more. Searching 26 crossings in all coordinates changed their barriers by about 20% of their mean, and lowered 5 by over 0.1 eV. In a small cell, VASP's HSE06 repeated 172 sums of the two relaxation energies to 0.3% of their mean in the wider gaps, and to 0.5% in the narrower. In one more it ended in another electronic state, and was 55% higher. A barrier that rests on an extended curve is rough. Searching 61 defects again, with three times the random moves, found a lower state at 7 of their 183 stable charges (4%).", "definitions": "Q is the mass-weighted distance along the straight line from the higher charge's minimum (x = 0) to the lower's (x = 1). A charge's relaxation energy is its energy at the other's structure above its own minimum. Its phonon energy is from the cell's curvature along Q about that minimum, and its Huang–Rhys factor counts the phonons in its relaxation. A barrier on the curves is the least classical energy at which the two states meet, with the carrier at its band's edge. Tunnelling or a crossing off the line can make a real activation energy far lower, and a repulsive centre's field adds to it. Marcus's is (released − λ)²/4λ, for the mean relaxation energy λ, where the two are within twofold. A capture is inverted if it releases more than the final charge's relaxation energy. Light's energies are vertical ones, between the level and that band's edge. They're given where they lie in the gap and both charges keep the carrier on the defect, and don't show that it glows. A width is at half height, for a Gaussian. It takes one vibration along the line for all those in the cell, and so is narrower than they would give wherever soft and stiff ones both take part. A cross-section is for direct capture by many phonons alone, into one final structure, and is the coefficient over √(3kT/m), with the density-of-states mass. It leaves out capture through excited or hydrogen-like states, other vibrations, Auger capture and light, so a real one can be far larger. The carrier is taken to be in its band, though many oxides trap holes by themselves. A host's atom between the sites, with an empty site beside it, has sometimes just swung aside by about 1 Å, with its bonds whole. A small v is a vacancy.", "notes_with_values_in_HSE06_unless_they_name_another_method": ["Some of these results are doubtful; see the notes after them."], "band_gap_eV": {"HSE06": 7.82, "DD-r²SCAN": 10.58, "HISS": 8.97, "r²SCAN": 6.61}, "level_above_valence_band_eV": {"HSE06": 1.21, "DD-r²SCAN": 2.41, "HISS": 1.69, "r²SCAN": 0.19}, "distance_between_the_minima_u½Å": {"HSE06": 8.67, "DD-r²SCAN": 8.93, "HISS": 8.92, "r²SCAN": 8.58}, "longest_move_of_an_atom_Å": {"HSE06": 1.16, "DD-r²SCAN": 1.14, "HISS": 1.16, "r²SCAN": 1.16}, "part_of_each_relaxation_energy_from_ions_beyond_the_cell_eV": 0.33, "states": [{"charge": 0, "net_spin_μB": 0, "structure_in_HSE06": "One Al lies 0.34 Å from a 4-fold site of Si, with 4 O at 1.65 to 1.83 Å. One Ga lies on a 4-fold site of Si, with 4 O at 1.75 to 2.11 Å. Those two atoms are 3.22 Å apart. Of the host's other atoms, these have drawn together: O–O from 2.62 to 1.50 Å.", "relaxation_energy_eV": {"HSE06": 1.91, "DD-r²SCAN": 3.09, "HISS": 2.79, "r²SCAN": 0.6}, "phonon_energy_meV": {"HSE06": 45, "DD-r²SCAN": 48, "HISS": 48, "r²SCAN": 38}, "Huang_Rhys_factor": {"HSE06": 38.0, "DD-r²SCAN": 61.0, "HISS": 54.0, "r²SCAN": 9.6}}, {"charge": -1, "net_spin_μB": 1, "structure_in_HSE06": "One Al lies on a 4-fold site of Si, with 4 O at 1.70 to 1.83 Å. One Ga lies on a 4-fold site of Si, with 4 O at 1.78 to 1.89 Å. Those two atoms are 3.37 Å apart.", "relaxation_energy_eV": {"HSE06": 5.4, "DD-r²SCAN": 6.17, "HISS": 6.06, "r²SCAN": 4.89}, "phonon_energy_meV": {"HSE06": 26, "DD-r²SCAN": 26, "HISS": 26, "r²SCAN": 25}, "Huang_Rhys_factor": {"HSE06": 200.0, "DD-r²SCAN": 230.0, "HISS": 220.0, "r²SCAN": 180.0}}], "electron_capture": {"reaction": "Al_Si–Ga_Si(0) + e⁻ → Al_Si–Ga_Si(-1)", "centre": "neutral", "energy_released_eV": {"HSE06": 6.61, "DD-r²SCAN": 8.17, "HISS": 7.28, "r²SCAN": 6.42}, "barrier_rests_on_an_extended_curve_in": "HSE06, DD-r²SCAN, HISS and r²SCAN", "barrier_on_the_curves_eV": {"HSE06": 0.09, "HISS": 0.09}, "Marcus's_barrier_eV": {"DD-r²SCAN": 0.68}, "emitted_light_eV": {"HSE06": 1.21, "DD-r²SCAN": 2.0, "HISS": 1.22, "r²SCAN": 1.53}, "its_width_at_0_K_eV": {"DD-r²SCAN": 1.16, "r²SCAN": 1.06}, "doubts_on_the_cross_section": "In HSE06, DD-r²SCAN, HISS and r²SCAN the curves cross close to the minimum at which the coupling was taken, where a coupling that is linear in the move vanishes, so the cross-section may be off tenfold or more, mostly by being too small.", "direct_multiphonon_cross_section_at_300_K_cm²": {"HSE06": 5.5e-16, "DD-r²SCAN": 3.5e-17, "HISS": 5.4e-16, "r²SCAN": 2.3e-16}, "its_range_among_the_hybrids_in_decades": 1.2, "in_HSE06": {"coupling_eV_per_u½Å": 0.18, "coupling_taken_at": "Al_Si–Ga_Si(0)", "Sommerfeld_factor_at_300_K": 1.0, "coefficient_at_300_K_cm³_per_s": 9.1e-09, "cross_section_cm²": {"150 K": 4.3e-16, "450 K": 7.3e-16}, "its_activation_energy_near_300_K_eV": 0.02}}, "hole_capture": {"reaction": "Al_Si–Ga_Si(-1) + h⁺ → Al_Si–Ga_Si(0)", "centre": "attractive", "energy_released_eV": {"HSE06": 1.21, "DD-r²SCAN": 2.41, "HISS": 1.69, "r²SCAN": 0.19}, "Marcus's_barrier_eV": {"DD-r²SCAN": 0.27}, "absorbed_light_that_frees_the_carrier_eV": {"HSE06": 6.61, "DD-r²SCAN": 8.58, "HISS": 7.75, "r²SCAN": 5.08}, "doubts_on_the_cross_section": "An attractive centre often captures much faster through its hydrogen-like states.", "direct_multiphonon_cross_section_at_300_K_cm²": {"HSE06": 1.3e-18, "DD-r²SCAN": 2.3e-17, "HISS": "under 1e-24", "r²SCAN": 2.5e-16}, "in_HSE06": {"coupling_eV_per_u½Å": 0.0067, "coupling_taken_at": "Al_Si–Ga_Si(0)", "Sommerfeld_factor_at_300_K": 63.0, "coefficient_at_300_K_cm³_per_s": 7.2e-12, "cross_section_cm²": {"150 K": 1.5e-24, "450 K": 1e-16}, "its_activation_energy_near_300_K_eV": 0.35}}, "agreement_between_methods": {"the_level_lies": {"in the gap's lower half": "HSE06, DD-r²SCAN, HISS and r²SCAN"}, "the_lower_barrier_on_the_curves_is": {"the electron's": "HSE06, DD-r²SCAN and HISS", "neither, within 0.05 eV or both too high": "r²SCAN"}, "the_electron's_capture_is": {"inverted": "HSE06, DD-r²SCAN, HISS and r²SCAN"}, "the_hole's_capture_is": {"not inverted": "HSE06, DD-r²SCAN, HISS and r²SCAN"}, "range_of_λ_among_the_hybrids_as_percent_of_its_mean": 23}, "atoms_in_HSE06": {"orbital_that_takes_the_carrier": "By Löwdin's projections at x = 0.5 and one k-point, which can make like atoms differ, it has 48% on O6 (mostly p) and 28% on O7 (mostly p), and 2% on the half of the atoms that is furthest from the defect.", "bonds_and_near_distances_that_change_most_Å_from_0_to_-1": ["O6–O7 1.496 → 2.729", "O6–Ga1 2.115 → 1.894", "Si1–O7 1.737 → 1.583", "O7–Al1 1.830 → 1.703", "O1–Al1 1.652 → 1.710", "Si1–O9 1.581 → 1.619"], "columns": "atom | place at x = 0, in Å from the defect's middle | move to x = 1, in Å | moments at x = 0 and 1, in μB | Bader charges likewise", "nearest_atoms": ["Al1 | 1.14 0.18 -1.13 | 0.34 0.07 0.20 | 0.00 0.02 | 2.58 2.58", "Ga1 | -1.14 -0.18 1.13 | -0.10 -0.07 -0.12 | 0.00 0.02 | 2.03 2.05", "O1 | 1.47 -0.99 -2.24 | -0.11 -0.03 0.17 | 0.00 0.04 | -1.68 -1.65", "O2 | 0.60 1.70 -1.51 | 0.14 -0.03 0.04 | 0.00 0.00 | -1.67 -1.68", "O3 | -1.11 1.03 2.39 | 0.01 -0.10 -0.06 | 0.00 0.02 | -1.51 -1.53", "O4 | -1.59 -1.82 1.61 | -0.21 -0.02 -0.05 | 0.00 0.00 | -1.51 -1.53", "O5 | -1.98 0.28 -0.38 | -0.16 0.10 -0.02 | 0.00 0.00 | -1.52 -1.53", "O6 | 0.84 -0.56 0.49 | -0.30 0.02 -0.07 | 0.00 0.85 | -0.73 -0.83", "O7 | 2.04 0.33 0.46 | 0.95 0.15 -0.64 | 0.00 0.02 | -0.95 -1.67", "Si1 | 3.55 -0.20 1.12 | 0.32 0.07 -0.14 | 0.00 0.00 | 3.33 3.34", "O8 | 4.63 -0.26 -0.04 | 0.72 -0.16 0.45 | 0.00 0.00 | -1.67 -1.68", "O9 | 3.25 -1.64 1.73 | 0.03 0.11 -0.15 | 0.00 0.00 | -1.67 -1.68", "O10 | 7.26 0.26 0.17 | 0.48 0.09 -0.40 | 0.00 0.00 | -1.68 -1.68"]}, "curves_in_HSE06": {"columns": "x | Q in u½Å | the cell's energy in eV above its own minimum, of Al_Si–Ga_Si(0) | of Al_Si–Ga_Si(-1). Brackets mark a point that the curve leaves out, as one charge's electrons are changing their state there or before it, and a dash one that wasn't obtained.", "points": ["-0.31 | -2.72 | 2.627 | –", "-0.24 | -2.10 | 1.431 | –", "-0.17 | -1.46 | 0.630 | (7.432)", "-0.10 | -0.89 | 0.213 | (6.753)", "0.00 | 0.00 | 0.000 | 5.065", "0.10 | 0.87 | 0.145 | 3.600", "0.20 | 1.73 | 0.484 | 2.539", "0.30 | 2.60 | 0.893 | 1.813", "0.40 | 3.47 | 1.269 | 1.314", "0.50 | 4.34 | 1.537 | 0.951", "0.60 | 5.20 | 1.666 | 0.659", "0.70 | 6.07 | 1.677 | 0.407", "0.80 | 6.94 | 1.631 | 0.199", "0.90 | 7.80 | 1.581 | 0.054", "1.00 | 8.67 | 1.575 | 0.000", "1.16 | 10.10 | 1.771 | 0.179", "1.29 | 11.23 | 2.207 | 0.630", "1.43 | 12.36 | 2.975 | 1.425", "1.56 | 13.50 | (4.142) | 2.624"]}, "host_crystal": {"primitive_cell_Å": ["4.9192 0.0000 0.0000", "-2.4596 4.2602 0.0000", "0.0000 0.0000 5.4160"], "supercell_matrix": [[-2, 1, 0], [-2, -3, 0], [2, 1, 2]], "nearest_image_Å": 13, "means_over_directions_in_r²SCAN": {"optical_permittivity": 2.4, "static_permittivity": 4.5, "mean_longitudinal_optical_phonon_meV": 124}, "masses_of_one_band_and_valley_in_HSE06": {"electron": {"density_of_states": 0.49, "harmonic_mean": 0.49}, "hole": {"density_of_states": 4.2, "harmonic_mean": 3.0}}}, "notes_on_the_results": {"notes_with_values_in_HSE06_unless_they_name_another_method": ["The search for starts, in HSE06 or r²SCAN, met a state a little under its own lowest Al_Si–Ga_Si(0), at this charge or another, in which the host had rearranged further or another defect had formed. That state wasn't taken as a start.", "In r²SCAN the search's lowest Al_Si–Ga_Si(0) had a net spin of 2 μB, but that method's values here are at HSE06's spin.", "At the other charge's structure Al_Si–Ga_Si(0) has a lower electronic state than the one whose values are given: by 0.97 eV in HSE06 (net spin 2 μB), 1.89 eV in DD-r²SCAN (net spin 2 μB), 1.40 eV in HISS (net spin 2 μB) and 0.55 eV in r²SCAN (net spin 2 μB).", "In HSE06 and r²SCAN a curve has a hump between the minima, so the straight line is a poor path, and its barriers, phonon energies and cross-sections may be far off.", "In DD-r²SCAN and HISS an atom moves by over 0.6 Å, so one straight vibration describes the change only roughly.", "A level that involves a strongly relaxed state can depend on the cell. "]}, "run_times": ["HSE06 relaxation and search for lower electronic states in our DFT code, 3 runs (144 atoms): 17 to 36 s each on one H100.", "HSE06 in our DFT code: both charges' relaxations, the points of both curves, and the searches for lower electronic states (144 atoms): 227 s on one H100.", "HSE06 relaxation of the perfect supercell, and band edges in the primitive cell, in our DFT code (144 atoms): 15 s on one H200.", "HSE06 electron–phonon couplings with the band edges in our DFT code (144 atoms): 53 s on one H100.", "DD-r²SCAN in our DFT code: both charges' relaxations, the points of both curves, and the searches for lower electronic states (144 atoms): 364 s on one H100.", "DD-r²SCAN relaxation of the perfect supercell, and band edges in the primitive cell, in our DFT code (144 atoms): 14 s on one H200.", "HISS in our DFT code: both charges' relaxations, the points of both curves, and the searches for lower electronic states (144 atoms): 274 s on one H100.", "HISS relaxation of the perfect supercell, and band edges in the primitive cell, in our DFT code (144 atoms): 24 s on one H200.", "r²SCAN in our DFT code: both charges' relaxations, the points of both curves, and the searches for lower electronic states (144 atoms): 858 s on 32 vCPUs (AMD EPYC 9755).", "r²SCAN relaxation of the perfect supercell, and band edges in the primitive cell, in our DFT code (144 atoms): 10 s on 32 vCPUs (AMD EPYC)."]}